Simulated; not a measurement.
{"formula": "C19H15FeNO3", "space_group": "P-1", "property": "refractive index and optical absorption", "method": {"name": "r²SCAN+rVV10 by independent particles, moved to HSE06's gap, without excitons, local fields, phonons or spin–orbit coupling", "program": "dft"}, "notes": ["The onsets rest on HSE06's gap, which is too narrow in such crystals, and leave out excitons, which lower a real edge and so take back much of that error, or reverse it. In our two tests, that gap lay 0.3 and 0.4 eV above the measured edge of absorption.", "Coordinates of k are in the reciprocal axes of the conventional cell."], "caution": "Some of these results are doubtful; see the notes after them.", "values": {"refractive_index_at_long_wavelengths": 1.87, "electronic_permittivity": 3.5, "refractive_index_at_589_nm": 1.95, "refractive_index_at_589_nm_by_polarisation": {"at 37° from b": 1.77, "at 29° from a": 1.91, "at 43° from c": 2.14}, "birefringence_at_long_wavelengths": 0.302, "birefringence_at_589_nm": 0.375, "abbe_number": null, "onset_of_direct_absorption_at_1_per_μm_eV": 2.72, "onset_above_band_gap_eV": 0.09, "onset_of_direct_absorption_at_10_per_μm_eV": 3.32, "direct_absorption_at_589_nm_per_μm": 0, "efficiency_of_an_ideal_solar_cell_0.5_μm_thick_by_direct_absorption_percent": 6.1}, "structure": {"cell": {"a": 5.777, "b": 10.577, "c": 12.338, "alpha": 77.98, "beta": 81.91, "gamma": 83.93}, "sites": [["N", "2i", 0.0619, 0.1259, 0.0469], ["H", "2i", 0.0342, 0.2922, 0.8151], ["H", "2i", 0.045, 0.7666, 0.5397], ["H", "2i", 0.0625, 0.4305, 0.6025], ["H", "2i", 0.0993, 0.551, 0.9091], ["H", "2i", 0.1448, 0.6856, 0.6987], ["H", "2i", 0.2142, 0.937, 0.7617], ["H", "2i", 0.3247, 0.0414, 0.5738], ["H", "2i", 0.3165, 0.828, 0.4182], ["H", "2i", 0.3582, 0.4334, 0.0083], ["H", "2i", 0.3751, 0.4702, 0.4366], ["H", "2i", 0.3288, 0.4498, 0.7483], ["H", "2i", 0.4143, 0.698, 0.0972], ["H", "2i", 0.3956, 0.1261, 0.7481], ["H", "2i", 0.4004, 0.7093, 0.8308], ["H", "2i", 0.4917, 0.02, 0.0798], ["Fe", "2i", 0.236, 0.4702, 0.2301], ["C", "2i", 0.0183, 0.3276, 0.2469], ["C", "2i", 0.0266, 0.9383, 0.3397], ["C", "2i", 0.0368, 0.9806, 0.7582], ["C", "2i", 0.0418, 0.3971, 0.1347], ["C", "2i", 0.0956, 0.5852, 0.3399], ["C", "2i", 0.1094, 0.6578, 0.2281], ["C", "2i", 0.1248, 0.1825, 0.4731], ["C", "2i", 0.1315, 0.0448, 0.1498], ["C", "2i", 0.1539, 0.0942, 0.5667], ["C", "2i", 0.2493, 0.2754, 0.2731], ["C", "2i", 0.2614, 0.8882, 0.3423], ["C", "2i", 0.284, 0.3891, 0.091], ["C", "2i", 0.3167, 0.208, 0.3818], ["C", "2i", 0.3276, 0.5343, 0.3613], ["C", "2i", 0.349, 0.6518, 0.1807], ["C", "2i", 0.3635, 0.9959, 0.1518], ["C", "2i", 0.4127, 0.3146, 0.1758], ["C", "2i", 0.4257, 0.916, 0.2494], ["C", "2i", 0.4843, 0.5755, 0.2629], ["O", "2i", 0.1475, 0.8409, 0.9575], ["O", "2i", 0.2155, 0.1562, 0.9688], ["O", "2i", 0.4755, 0.8256, 0.606]], "relaxed_in": "r²SCAN+rVV10", "starting_structure": "a measured one from the Crystallography Open Database"}, "ground_state": {"method": "r²SCAN+rVV10", "program": "dft", "energy_above_hull_meV_per_atom": 317, "magnetic_order": "none"}, "notes_on_the_results": {"notes": ["The shift to HSE06's gap, of 1.37 eV, is probably set by d or f levels. It would then be false for the other transitions, and this spectrum far from the real one.", "Every transition is moved up by 1.37 eV, which makes the least direct gap 2.65 eV, as in HSE06. The band gap in HSE06 is 2.63 eV, and without phonons nothing is absorbed between the two.", "The transition across r²SCAN+rVV10's least direct gap, at a point near k = (0.4, 0.42, 0.42), is forbidden or nearly so: its Kane energy 2|p|²/m is under 0.01 eV. The first transition at that point whose mean Kane energy is 1 eV or more lies 1.75 eV higher.", "Some polarisation reaches 1 per μm at 2.71 eV, and each has done so by 3.29 eV. But they don't all reach it at once until 4.36 eV.", "Up to 10 eV, the mean ε₂, smoothed by 0.1 eV, has 6 peaks, of which the lowest in energy and the most prominent are 1.3 at 3.4 eV, 4.4 at 4.5 eV, 3.8 at 6.5 eV and 2.9 at 8.7 eV.", "The mean index rises by 0.0782 from 656 to 486 nm, for an Abbe number of 12.1, which doesn't count, since the crystal absorbs at or near those wavelengths.", "Sunlight (AM1.5G) offers 4.7 mA/cm² above the band gap of 2.63 eV, of which a film 500 nm thick on a mirror, with no reflection at its front, absorbs 2.9. With only the radiative loss of a perfect absorber with that gap, a film's efficiency would be 6.1%. That is as uncertain as the absorption near the edge.", "The shift exceeds the gap that it corrects, so the strength of the absorption near the edge is uncertain.", "If this gap lies between the filled and the empty d levels of Fe, HSE06 may overstate it, since in pyrite it sets such levels over 1 eV farther apart than GW does (Zhang and Jiang, 2021, Front. Chem. 9, 747972). The onsets would then be too high, and the index too low.", "The remaining notes are on the crystal's structure and ground state.", "Its volume ends 6% smaller than in the measured structure from which it began. The calculation leaves out thermal and zero-point expansion.", "In our tests on crystals of molecules, so narrow a gap in r²SCAN+rVV10 was typically 40 to 50% narrower than HSE06's."], "on_the_method": {"known_error": "In our test on pyrite, in which so large a shift was set by d levels, this method put the edge of absorption over 1 eV too high."}}, "run_times": {"this_property": ["HSE06 single point with band energies (78 atoms, 12 k-points, bands at 7 k-points): 74 s on 32 vCPUs (Intel Xeon).", "r²SCAN+rVV10 single point with independent-particle optics (78 atoms, 30 k-points, 321 bands, k·p interpolation between the k-points): 51 s on 16 vCPUs (AMD EPYC).", "r²SCAN+rVV10 single point with independent-particle optics (78 atoms, 30 k-points, 1 k-point for the optics, 102 empty bands): 1.7 min on 16 vCPUs (Intel Xeon).", "Together these used 80 vCPU-minutes."]}}